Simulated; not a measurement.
{"fragment": "O", "formula": "O", "covered_by": "O*, 4 in the cell, or 3.7 a nm²", "face": "Ir(211)", "about": "Part of a network of reactions for the thermal atomic layer deposition of Ir on itself. The slab was cut from the crystal at rev-vdW-DF2's lattice (a = 3.859 Å), and is 8.5 Å thick, with its lowest 50% of atoms held. It has (111) terraces three atoms wide, between (100) steps. In rev-vdW-DF2's tests of this slab with Cl, CO and an adatom, a finer k-mesh than the energies' moved an energy of adsorption by up to 0.008 eV (0.4%), a wider cell (where the site was the same) by 0.009 eV (0.5%), and more held layers by 0.02 eV (1.2%), where the percentages are of those energies' mean size.", "method": "Plane-wave PAW DFT in our DFT code. rev-vdW-DF2 made the structures and vibrations, from starts that learned potentials proposed, and r²SCAN+rVV10, optB88-vdW and RPBE are single points on those structures. optB88-vdW is close kin to rev-vdW-DF2, so their agreement shows little. RPBE has no dispersion, so it binds large fragments too weakly, to the slab and to each other. A star marks what is adsorbed. Energies are electronic, with no zero-point energy unless they say so. PET-MAD ran with D3 dispersion. The slab is Ir72, with its lowest 36 atoms held, in a cell of 1.09 nm² by 22.5 Å, with a dipole correction. Its k-mesh is 2×2 shifted for structures and 3×3 shifted for energies, which are extrapolated from a Gaussian smearing of 0.2 eV. Each energy had a search for lower electronic states. rev-vdW-DF2's also tested for a magnet, and the other methods have spin only where it found one. In a bond or a structure the slab's atoms are marked (s) and the layer's (l), and z is from the slab's highest atom under the layer alone. Atoms count as bonded within 1.22 times the sum of their covalent radii plus 0.1 Å, and hollows of different stacking aren't told apart. Wavenumbers are with the slab held still, so by the reduced mass the stretch of a bond to one of its atoms is too low, by up to about half where that atom is much the lighter. The layer is held still too, so the stretch of a heavy atom's bond to one of its light atoms can be several times too low. The layer's copies are spectators, and whatever the equation names is added to them. Every structure has that same count, which stay whole on the slab but are arranged anew, and its energy is taken against the layer alone, as its own search arranged it, which needn't be the lowest way. What is added can squeeze the spectators into the rest of a small cell, which can cost more than on a wide face at this coverage. Only a metal atom that is added, bare or in a complex, may bond to spectators, and not if one of its ligands is their like. Any other bond to one counts as another species, and so as another step. Whether such a layer would form, or last at a process's temperature, isn't tested here.", "the_layer_alone_in_rev-vdW-DF2": {"copies_by_their_bonds": {"O to 2 Ir": 4}}, "known_errors": ["Against 9 binding energies of H, O and small molecules on Ru, Rh and Ir, derived from measurements, the mean absolute error was 0.33 eV (29% of the mean size) in rev-vdW-DF2, 0.49 (43%) in r²SCAN+rVV10, 0.33 (29%) in optB88-vdW and 0.29 (25%) in RPBE. In rev-vdW-DF2, all of them were too strong. RPBE's error is mostly that of NH₃ and two alkanes, which it binds too weakly or not at all. In rev-vdW-DF2, 7 differences between them of over 0.2 eV (0.61 on average) were 25% off, and 100% had the right sign. So rev-vdW-DF2 missed our pass mark (0.2 eV and 25%, with differences under 50% off and 85% right in sign). Trends between faces are barely tested. No measured case had a halogen, a precursor or a large ligand, or was on Mo or a compound.", "That check is of clean faces. Among spectators only two values were checked, water's binding among O on Ru and CO's barrier to burning among O on Rh (with 0.44 of a layer, against the measured 0.5), and the mean absolute error was 0.18 eV (20% of the mean size) in rev-vdW-DF2, 0.33 (37%) in r²SCAN+rVV10, 0.18 (21%) in optB88-vdW and 0.27 (30%) in RPBE. These are too few for a pass.", "A lower arrangement may exist. A fragment that is no step's reactant has seldom had such a start.", "Of 161 random states and tops on covered faces, a search twice as long from another seed found one lower by over 0.1 eV for 29 (18%), by 1.12 eV at most, and only a higher one for 25. It found one for 1 of the 2 that had none.", "In 14 random cases with no spin in the narrower cells, VASP's r²SCAN+rVV10 gave the saddles' heights over their two ends within 0.008 eV of this program's on average (1.0% of their mean size), and 0.04 eV at worst."], "search": "The learned potential PET-MAD relaxed 68 starts, and then 32 changes to the lowest. Some were set aside, as it bonded to a spectator (8 starts). Another learned potential relaxed the lowest again. DFT relaxed 5 of the proposed structures.", "reaction": "H2O(g) → O* + H2(g)", "its_energy_eV": {"covered": {"rev-vdW-DF2": 0.84, "r²SCAN+rVV10": 0.86, "optB88-vdW": 0.79, "RPBE": 1.23, "range": "0.44 eV, 47% of their mean size (0.07 eV without RPBE)", "signs": "agree"}, "clean": {"rev-vdW-DF2": -0.2, "r²SCAN+rVV10": -0.23, "optB88-vdW": -0.26, "RPBE": 0.08}}, "rise_from_the_clean_face_eV": {"rev-vdW-DF2": 1.04, "r²SCAN+rVV10": 1.09, "optB88-vdW": 1.05, "RPBE": 1.16, "range": "0.12 eV, 11% of their mean size (0.05 eV without RPBE)", "signs": "agree"}, "in_rev-vdW-DF2": {"bonded": "O to 3 Ir", "bonded_on_the_clean_face": "O to 2 Ir", "bonds_to_the_slab_Å": {"O1–Ir(s)": [2.03, 2.03, 2.18]}, "bader_charge_e": -0.75, "work_function_eV": {"the_layer_alone": 6.24, "with_it": 6.34}, "wavenumbers_cm-1": "282 341 505", "to_the_nearest_spectators_Å": ["O1–O(l) 2.88", "O1–O(l) 4.64", "O1–O(l) 4.68"], "structure_Å": "O1 0.00 0.00 0.67; Ir(s) -1.19 0.72 -0.81; Ir(s) 0.88 -1.08 -0.80; Ir(s) 1.21 1.67 -0.05; O(l) 2.67 1.02 1.08; O(l) -1.64 4.30 1.28; O(l) -3.93 -2.47 1.26"}, "run_times": ["a search for a fragment's layers with the learned potential PET-MAD (94 atoms): 4,144 s on 16 vCPUs (AMD EPYC).", "anneals by molecular dynamics, and relaxations with a learned potential, and not DFT (76 atoms): 67 s on one shared H100.", "relaxations with a learned potential, and not DFT, 2 runs (76 to 77 atoms): 1 s each on one shared H100.", "rev-vdW-DF2 relaxation of a slab in our DFT code, 9 runs (76 to 77 atoms): 64 to 204 s each on 16 vCPUs (AMD EPYC, Intel Xeon).", "rev-vdW-DF2 single point on a slab in our DFT code, with a search for lower electronic states, 5 runs (76 to 77 atoms): 27 to 488 s each on 16 vCPUs (AMD EPYC).", "a search for a fragment's poses with the learned potential PET-MAD (73 atoms): 37 s on 16 vCPUs (AMD EPYC).", "a search for a fragment's poses among spectators with the learned potential PET-MAD (77 atoms): 192 s on 16 vCPUs (Intel Xeon).", "r²SCAN+rVV10 single point on a slab in our DFT code, with a search for lower electronic states, 2 runs (76 to 77 atoms): 143 to 212 s each on 16 vCPUs (AMD EPYC).", "optB88-vdW single point on a slab in our DFT code, with a search for lower electronic states, 2 runs (76 to 77 atoms): 63 to 105 s each on 16 vCPUs (Intel Xeon).", "RPBE single point on a slab in our DFT code, with a search for lower electronic states, 2 runs (76 to 77 atoms): 60 to 96 s each on 16 vCPUs (Intel Xeon).", "rev-vdW-DF2 force constants of an adsorbate by finite differences in our DFT code (77 atoms): 260 s on 16 vCPUs (Intel Xeon)."]}